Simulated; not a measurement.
{"material": "amorphous Ti₆₀Nb₂₆Hf₁₄ oxide", "family": "optical oxide films and glasses", "design": {"base": "Ti", "second": "Hf", "second_percent": 14, "third": "Nb", "third_percent": 26, "fourth": null, "fourth_percent": 0}, "nominal_atomic_percent": {"Hf": 4.47, "Nb": 8.31, "O": 68.05, "Ti": 19.17}, "method": "One cell of this glass, which learned potentials quenched from the melt and DFT then relaxed. One cell's values scatter about the glass's. Springs kept the hot anions from pairing. So fast a quench leaves more disorder than a real glass has, and the composition may really crystallise or unmix. VASP then calculated the cells in r²SCAN+rVV10 at one k-point, without spin. A learned potential proposes how the ions follow a strain or a field, and directions in which it slides are pinned. That can leave one cell's modulus a fifth too high. The moduli are Voigt's averages, an upper bound. Neighbours are counted within 1.32 times the cation's usual distance to its three nearest anions, and their means are over the cations. The mean bond length averages each kind of bond's median. The formation energy is from the elements' crystals and molecules, with no correction. The electrons' responses are plain r²SCAN's. The spectrum is of independent electrons on a finer mesh, with the empty bands raised by HSE06's shift. Tauc's line is fitted where α is 30,000 to 200,000 per cm, and no gap is given where it ends well below the cells' lowest transitions. The index is at 633 nm, from ε∞ in a finite field, with that spectrum's dispersion.", "check_against_measurements": {"summary": "Against measurements on dense films and bulk glasses of oxides and oxynitrides, this method's mean error, and its root-mean-square error in a change, were: density 1% low and 5% (45 cases); Young's modulus 18% low and 21% (29 cases); index 1% high and 3% (34 cases); dielectric constant κ 3% low and 37% (76 cases); Tauc gap 13% low and 23% (31 cases, and 1 with no value). Over amorphous materials of all sorts, they were 1% high and 2% for 50 bond lengths, and 1% high and 13% for 53 coordination numbers. No formation energy or thermal conductivity was compared.", "properties": {"density": {"bar": "met", "least_change_taken_as_resolved": "12%"}, "Young's modulus": {"bar": "missed, with an error in a change of 21% (23% among films), against a bar of 11% and 64% for predicting no change", "least_change_taken_as_resolved": "26%"}, "refractive index": {"bar": "missed, with an error in a change of 4.1% among films, against a bar of 3.5% and 19% for predicting no change", "least_change_taken_as_resolved": "7%"}, "dielectric constant κ": {"bar": "missed, with an error in a change of 37% (45% among films), against a bar of 15% and 90% for predicting no change", "least_change_taken_as_resolved": "57%"}, "Tauc gap": {"bar": "missed, with an error in a change of 23%, against a bar of 9% and 39% for predicting no change", "least_change_taken_as_resolved": "26%"}, "mean bond length": {"bar": "missed, with an error in a change of 2.7% among films, against a bar of 2% and 22% for predicting no change", "least_change_taken_as_resolved": "4%"}, "mean coordination number": {"bar": "missed, with an error in a change of 13% (15% among films), against a bar of 10% and 69% for predicting no change", "least_change_taken_as_resolved": "17%"}}}, "atoms_in_the_cell": {"Hf": 5, "Nb": 8, "O": 66, "Ti": 18}, "density_g_per_cm3": 4.987, "mean_coordination": 5.677, "mean_bond_length_angstrom": 1.979, "formation_energy_ev_per_atom": -3.225, "failures": ["It gave no elastic constants. They came out unstable, which this method's noise can cause."], "structure_from_the_learned_potential": {"cubic_cell_side_angstrom": 10.581, "positions_angstrom": {"Hf": [[9.648, 4.865, 3.907], [4.525, 9.157, 7.928], [6.685, 4.953, 2.635], [6.429, 8.639, 1.095], [1.675, 4.193, 8.617]], "Nb": [[7.083, 0.421, 7.226], [9.342, 2.192, 9.465], [3.169, 2.119, 3.176], [1.96, 6.68, 6.627], [4.656, 3.618, 0.019], [0.675, 3.061, 5.816], [1.605, 0.51, 7.526], [3.744, 7.112, 3.273]], "O": [[5.876, 4.798, 0.845], [0.409, 4.935, 5.479], [6.229, 2.338, 6.76], [1.978, 2.509, 7.218], [10.017, 6.881, 0.949], [5.966, 0.11, 8.678], [0.638, 1.373, 9.092], [8.62, 4.628, 2.034], [5.774, 10.558, 1.171], [10.568, 9.289, 2.393], [8.628, 1.207, 7.884], [1.347, 5.399, 10.324], [6.765, 3.186, 3.645], [4.219, 3.045, 1.91], [2.957, 4.92, 7.118], [7.827, 3.267, 9.165], [2.925, 7.921, 7.534], [4.957, 5.631, 3.764], [6.876, 7.854, 5.176], [0.479, 4.877, 2.512], [3.136, 0.029, 8.528], [10.408, 3.701, 7.885], [4.9, 0.988, 3.908], [9.652, 2.911, 4.607], [4.678, 8.076, 2.038], [4.876, 8.95, 9.976], [7.754, 5.646, 4.379], [0.757, 6.008, 7.922], [7.993, 9.368, 7.086], [0.515, 0.287, 0.856], [9.634, 9.54, 4.906], [1.735, 2.403, 1.971], [2.806, 3.146, 9.985], [8.732, 1.096, 0.188], [9.214, 5.432, 9.711], [5.379, 2.054, 10.185], [5.364, 4.4, 8.855], [2.9, 6.02, 1.944], [2.008, 8.253, 3.229], [5.241, 10.239, 6.303], [9.226, 0.951, 2.91], [7.017, 6.999, 2.328], [2.861, 6.168, 4.964], [7.328, 5.818, 8.105], [0.119, 1.185, 6.001], [9.013, 6.812, 6.452], [2.565, 10.499, 5.933], [0.38, 9.704, 7.632], [4.187, 8.443, 4.657], [8.393, 9.07, 0.335], [10.581, 3.209, 0.045], [7.518, 0.885, 5.201], [8.303, 4.348, 6.646], [5.742, 5.019, 6.251], [2.712, 0.207, 3.206], [6.905, 7.139, 10.286], [0.74, 7.865, 5.803], [3.974, 6.169, 9.921], [3.0, 0.509, 0.588], [9.569, 7.77, 8.631], [9.71, 7.055, 3.701], [2.088, 8.439, 0.498], [4.293, 3.161, 4.796], [1.913, 2.843, 4.462], [5.531, 7.422, 7.694], [7.742, 9.349, 2.7]], "Ti": [[4.733, 0.229, 10.396], [7.915, 7.827, 3.698], [8.88, 7.319, 10.225], [0.296, 8.385, 4.008], [9.284, 0.907, 4.667], [10.242, 5.014, 0.946], [2.54, 6.646, 0.315], [4.165, 4.823, 5.457], [9.646, 8.596, 6.964], [5.722, 6.332, 9.118], [3.963, 10.168, 4.854], [9.375, 5.454, 7.882], [9.241, 10.349, 1.501], [6.04, 2.142, 4.808], [1.552, 1.748, 0.299], [6.863, 3.861, 7.71], [7.212, 6.322, 6.117], [1.797, 9.706, 1.719]]}}, "structure_relaxed_by_dft": {"cubic_cell_side_angstrom": 10.576, "positions_angstrom": {"Hf": [[9.653, 4.88, 3.905], [4.457, 9.2, 7.849], [6.687, 4.936, 2.643], [6.413, 8.632, 1.081], [1.602, 4.165, 8.676]], "Nb": [[7.077, 0.381, 7.206], [9.33, 2.196, 9.415], [3.199, 2.139, 3.166], [1.933, 6.631, 6.64], [4.658, 3.655, 10.536], [0.717, 3.094, 5.81], [1.604, 0.533, 7.537], [3.742, 7.095, 3.292]], "O": [[5.9, 4.745, 0.847], [0.402, 4.97, 5.491], [6.238, 2.328, 6.748], [1.986, 2.504, 7.228], [9.988, 6.881, 0.971], [5.947, 0.085, 8.652], [0.665, 1.386, 9.109], [8.624, 4.635, 2.044], [5.776, 10.551, 1.135], [10.566, 9.29, 2.421], [8.642, 1.195, 7.863], [1.351, 5.442, 10.333], [6.779, 3.152, 3.624], [4.183, 3.072, 1.919], [2.913, 4.881, 7.137], [7.826, 3.292, 9.135], [2.898, 7.87, 7.556], [4.951, 5.607, 3.762], [6.867, 7.85, 5.147], [0.495, 4.886, 2.511], [3.123, 0.055, 8.575], [10.369, 3.661, 7.859], [4.907, 0.972, 3.851], [9.681, 2.925, 4.615], [4.683, 8.088, 2.069], [4.837, 8.937, 9.927], [7.74, 5.624, 4.38], [0.717, 5.965, 7.934], [7.991, 9.338, 7.079], [0.508, 0.262, 0.848], [9.661, 9.562, 4.935], [1.686, 2.367, 2.017], [2.782, 3.158, 10.026], [8.741, 1.133, 0.188], [9.204, 5.447, 9.698], [5.32, 2.055, 10.15], [5.356, 4.415, 8.826], [2.897, 6.025, 1.95], [2.005, 8.231, 3.262], [5.287, 10.257, 6.255], [9.249, 0.95, 2.917], [7.011, 6.98, 2.295], [2.862, 6.15, 4.98], [7.298, 5.817, 8.085], [0.228, 1.186, 5.945], [8.993, 6.796, 6.462], [2.647, 10.398, 6.018], [0.361, 9.739, 7.624], [4.201, 8.415, 4.692], [8.401, 9.072, 0.348], [0.029, 3.252, 10.565], [7.559, 0.877, 5.206], [8.271, 4.352, 6.619], [5.712, 5.032, 6.251], [2.689, 0.193, 3.258], [6.901, 7.158, 10.257], [0.707, 7.834, 5.829], [4.014, 6.127, 9.95], [2.996, 0.512, 0.643], [9.598, 7.811, 8.646], [9.692, 7.056, 3.71], [2.092, 8.438, 0.528], [4.341, 3.122, 4.807], [1.972, 2.959, 4.469], [5.519, 7.479, 7.659], [7.708, 9.351, 2.694]], "Ti": [[4.707, 0.208, 10.368], [7.901, 7.827, 3.659], [8.881, 7.33, 10.215], [0.298, 8.384, 4.031], [9.322, 0.925, 4.673], [10.233, 5.015, 0.948], [2.565, 6.66, 0.316], [4.141, 4.784, 5.466], [9.658, 8.586, 6.96], [5.717, 6.387, 9.07], [3.95, 10.144, 4.806], [9.334, 5.424, 7.863], [9.253, 10.366, 1.484], [6.062, 2.091, 4.778], [1.56, 1.743, 0.333], [6.824, 3.841, 7.685], [7.193, 6.326, 6.101], [1.793, 9.693, 1.755]]}}, "run_times": ["melt and quench on the learned potential PET-MAD-S 1.6, 6 runs (97 to 100 atoms): 7,473 to 8,777 s each on 4 vCPUs (AMD EPYC).", "r²SCAN+rVV10 relaxation in VASP, 6 runs (97 to 100 atoms): 359 to 3,126 s each on 16 vCPUs (AMD EPYC, Intel Xeon).", "r²SCAN response to a field in VASP, 4 runs (97 to 100 atoms): 1,277 to 3,351 s each on 16 vCPUs (AMD EPYC, Intel Xeon).", "r²SCAN+rVV10 force constants in VASP, 4 runs (97 to 100 atoms): 609 to 2,626 s each on 16 vCPUs (AMD EPYC, Intel Xeon).", "r²SCAN+rVV10 elastic constants in VASP, 5 runs (97 to 100 atoms): 923 to 1,099 s each on 16 vCPUs (AMD EPYC, Intel Xeon).", "HSE06 levels in VASP, 4 runs (97 to 100 atoms): 223 to 320 s each on 16 vCPUs (AMD EPYC, Intel Xeon).", "r²SCAN optical spectrum in VASP, 4 runs (97 to 100 atoms): 583 to 724 s each on 16 vCPUs (AMD EPYC, Intel Xeon).", "r²SCAN+rVV10 elastic constants in VASP, with no result: 1,187 s on 16 vCPUs (Intel Xeon)."]}